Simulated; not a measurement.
{"material": "W on ZnSe(001)", "family": "semiconductors under one contact", "design": {"semiconductor": "ZnSe", "face": "(001)", "contact": "W"}, "name": "W on ZnSe(001)", "semiconductor": "ZnSe", "semiconductor_face": "(001)", "contact": "W", "contact_structure": "bcc", "contact_space_group": "Im-3m", "spin": "none, so any magnetic order is left out", "terminating_element": null, "segregated_element": null, "method": "Periodic cells of alternating semiconductor and contact, each with two interfaces and its own orientation of the contact, which takes the strain. The learned potential PET-MAD chose each cell's endings and arrangement. Our DFT code then relaxed all but the semiconductor's middle in r²SCAN (PAW, 480 eV). A barrier joins r²SCAN's Fermi level to the bulk's HSE06 band edges through the electrostatic potential in that middle, with spin–orbit coupling in the valence edge. It and the interface energy are means of the cell's two interfaces. The interface energy is against the bulk semiconductor and the strained contact, whose strain energy is the learned potential's, at the chemical potentials given, and against the pure element for any added atoms. A relaxation has settled once its forces are under 0.12 eV/Å and the next step promises under 0.03 eV, or once they are under 0.35 eV/Å and two steps have gained under 0.03 eV.", "check_against_measurements": {"summary": "The calculated electron barriers were compared with 84 published values, for cleanly laid metals and a few silicides on 16 semiconductors, and their difference between two semiconductors under one contact was 0.42 eV off (root mean square), or 0.38 eV without two partly finished cases. Diamond, SiC, GaN and ZnO were then set aside, as their barriers had been 0.6 to 1.2 eV off in separate checks of changing the contact, and on the other eleven it was 0.30 eV off, against 0.58 eV for predicting none, with barriers that were 0.16 eV too low on average, and nearly 0.4 eV on ZnS, ZnTe and CdTe. The difference between two contacts on one III–V crystal was worse than predicting none, and so was that between two nitrides or other such compounds on Si or Ge. On Ge, counting a later comparison, six of the seven contacts that were calculated under 0.35 eV measure 0.49 to 0.60. The ordered alloys, InAs, GaSb, AlSb, AlP, BP, BAs, BeTe, CdSe, the polar faces of CdS, compound contacts on any of these but Si and Ge, hole barriers, interface energies and the effect of changing the face are unchecked.", "properties": {"electron barrier": {"bar": "missed, with an error in a change of 0.42 eV, against a bar of 0.40 and 1.50 for predicting no change, once two partly finished cases are counted", "least_change_taken_as_resolved": "0.45 eV"}}, "failed": {"a barrier's change between two contacts on one III–V crystal": "an error in a change of 0.22 eV, against a bar of 0.40 and 0.17 for predicting no change", "a barrier's change between two nitrides or other such compounds on Si or Ge": "an error in a change of 0.36 eV, against a bar of 0.40 and 0.26 for predicting no change"}}, "notes": ["every interface is clean and at 0 K; the search lets the outer 3 to 4 Å of each crystal mix, which for a reactive metal can take up most or all of the contact, as that may be only 11 Å thick", "the search is short and can miss the lowest arrangement, and the barriers have no image lowering or band bending", "the k-mesh is shifted to leave out the zone's centre, so states at a band's very edge aren't sampled; a negative barrier means that the Fermi level lies in the band, and its size is rough", "VASP supplied the band edges' small steps from the k-mesh to the true extrema, and the spin–orbit shift"], "caution": "Some of these results are doubtful; see the notes after them.", "electron_barrier_eV": 1.44, "hole_barrier_eV": 0.85, "hse06_band_gap_eV": 2.29, "interface_energy_J_per_m2": 2.15, "values_are": "means over the cells", "cells_without_a_result": 0, "barrier_standard_error_eV": 0.37, "barrier_standard_error_is": "from these cells' scatter", "chemical_potentials_against_the_elements_eV": {"Zn": -0.85, "Se": -0.85, "W": 0.0}, "cells": [{"contact_face": "(110)", "contact_strains_percent": [3.2, -2.7], "area_angstrom2": 64.2, "formula": "Se37W54Zn30", "electron_barrier_eV": 1.07, "hole_barrier_eV": 1.22, "interface_energy_J_per_m2": 2.0, "rough_electron_barriers_at_the_semiconductors_upper_and_lower_faces_from_the_field_in_its_middle_eV": [1.35, 0.8], "k_mesh": [4, 4, 1], "largest_force_eV_per_angstrom": 0.067, "relaxation_settled": true, "thickest_mixed_layer_angstrom": 0.0, "contact_atoms": 54, "contact_atoms_over_3.6_angstrom_from_the_semiconductors": 36, "structure_from_the_learned_potential": {"lattice_angstrom": [[8.015, 0.0, 0.0], [0.0, 8.015, 0.0], [4.807, -3.188, 37.979]], "species": ["W", "W", "W", "W", "W", "W", "W", "W", "W", "W", "W", "W", "W", "W", "W", "W", "W", "W", "Se", "Se", "Se", "Se", "Se", "Zn", "Zn", "Zn", "Se", "Se", "Se", "Se", "Zn", "Zn", "Zn", "Zn", "Se", "Se", "Se", "Se", "Zn", "Zn", "Zn", "Zn", "Se", "Se", "Se", "Se", "Zn", "Zn", "Zn", "Zn", "Se", "Se", "Se", "Se", "Zn", "Zn", "Zn", "Zn", "Se", "Se", "Se", "Se", "Zn", "Zn", "Zn", "Zn", "Se", "Se", "Se", "Se", "Zn", "Zn", "Zn", "Zn", "Se", "Se", "Se", "Se", "Zn", "Zn", "Zn", "Se", "Se", "Se", "Se", "W", "W", "W", "W", "W", "W", "W", "W", "W", "W", "W", "W", "W", "W", "W", "W", "W", "W", "W", "W", "W", "W", "W", "W", "W", "W", "W", "W", "W", "W", "W", "W", "W", "W", "W", "W"], "cartesian_positions_angstrom": [[6.41, 6.897, -15.862], [1.094, 5.094, -15.869], [3.794, 3.306, -15.827], [1.096, 7.799, -15.787], [3.775, 6.011, -15.788], [3.742, 0.67, -15.804], [6.448, 4.234, -15.791], [1.107, 2.442, -15.771], [6.475, 1.546, -15.807], [-0.256, 6.01, -13.692], [2.361, 6.853, -13.607], [5.134, 5.105, -13.564], [-0.143, 3.332, -13.458], [-0.289, 0.604, -13.611], [5.036, 7.853, -13.585], [2.498, 4.25, -13.683], [5.206, 2.459, -13.636], [2.47, 1.589, -13.394], [1.166, 5.224, -11.78], [6.299, 6.686, -11.751], [3.396, 7.956, -11.629], [0.61, 1.724, -11.527], [3.779, 3.312, -11.686], [6.397, 3.379, -11.192], [1.796, 1.889, -9.147], [6.097, 6.245, -9.195], [6.114, 3.969, -8.752], [1.945, 7.729, -8.458], [2.031, 4.116, -8.6], [5.975, 0.373, -8.438], [3.955, -0.005, -7.075], [-0.028, 8.031, -7.044], [3.939, 3.963, -7.125], [8.129, 4.013, -7.111], [4.031, 5.969, -5.701], [4.008, 2.011, -5.671], [-0.022, 5.992, -5.674], [0.0, 2.041, -5.663], [6.011, 2.004, -4.25], [6.011, 6.011, -4.25], [2.004, 2.004, -4.25], [2.004, 6.011, -4.25], [6.011, 4.007, -2.834], [6.011, 8.014, -2.834], [2.004, 4.007, -2.834], [2.004, 8.014, -2.834], [0.0, 8.014, -1.417], [0.0, 4.007, -1.417], [4.007, 8.014, -1.417], [4.007, 4.007, -1.417], [0.0, 2.004, 0.0], [0.0, 6.011, 0.0], [4.007, 2.004, 0.0], [4.007, 6.011, 0.0], [2.004, 6.011, 1.417], [2.004, 2.004, 1.417], [6.011, 6.011, 1.417], [6.011, 2.004, 1.417], [2.004, 8.014, 2.834], [2.004, 4.007, 2.834], [6.011, 8.014, 2.834], [6.011, 4.007, 2.834], [4.007, 4.007, 4.25], [4.007, 8.014, 4.25], [0.0, 4.007, 4.25], [0.0, 0.0, 4.25], [3.99, 5.994, 5.671], [3.977, 2.023, 5.668], [0.01, 6.011, 5.671], [0.018, 2.0, 5.658], [6.011, 1.99, 7.058], [6.005, 6.004, 7.094], [1.997, 6.124, 7.101], [1.986, 1.907, 7.107], [5.753, 8.019, 8.452], [6.318, 3.981, 8.462], [2.175, 0.006, 8.611], [1.954, 4.032, 8.616], [7.944, 0.07, 9.16], [4.192, 3.826, 9.33], [1.349, 4.053, 10.975], [7.697, 1.792, 11.232], [4.137, 2.038, 11.241], [7.612, 6.577, 11.324], [4.429, 5.551, 11.395], [5.923, 1.916, 13.118], [3.285, 3.703, 13.14], [0.542, 0.17, 13.168], [5.871, 7.216, 13.2], [0.636, 5.466, 13.304], [5.964, 4.566, 13.288], [0.641, 2.862, 13.302], [3.159, 0.991, 13.31], [3.148, 6.42, 13.348], [7.242, 1.031, 15.425], [4.578, 5.475, 15.43], [4.572, 2.812, 15.426], [7.237, 6.398, 15.435], [4.575, 0.162, 15.445], [1.908, 1.926, 15.467], [7.256, 3.689, 15.466], [1.924, 4.594, 15.504], [1.867, 7.27, 15.514], [5.905, 1.925, 17.681], [3.243, 1.035, 17.692], [0.554, 0.142, 17.691], [5.909, 4.599, 17.686], [3.243, 3.709, 17.685], [0.557, 2.816, 17.694], [5.903, 7.268, 17.683], [3.242, 6.382, 17.705], [0.558, 5.484, 17.706], [4.569, 2.815, 19.924], [1.896, 1.921, 19.926], [7.243, 1.036, 19.928], [4.573, 5.493, 19.936], [1.892, 4.597, 19.937], [7.238, 3.707, 19.929], [4.573, 0.139, 19.934], [1.903, 7.272, 19.94], [7.236, 6.375, 19.945]]}, "structure_relaxed_in_r2scan": {"lattice_angstrom": [[8.015, 0.0, 0.0], [0.0, 8.015, 0.0], [4.828, -3.161, 37.96]], "species": ["W", "W", "W", "W", "W", "W", "W", "W", "W", "W", "W", "W", "W", "W", "W", "W", "W", "W", "Se", "Se", "Se", "Se", "Se", "Zn", "Zn", "Zn", "Se", "Se", "Se", "Se", "Zn", "Zn", "Zn", "Zn", "Se", "Se", "Se", "Se", "Zn", "Zn", "Zn", "Zn", "Se", "Se", "Se", "Se", "Zn", "Zn", "Zn", "Zn", "Se", "Se", "Se", "Se", "Zn", "Zn", "Zn", "Zn", "Se", "Se", "Se", "Se", "Zn", "Zn", "Zn", "Zn", "Se", "Se", "Se", "Se", "Zn", "Zn", "Zn", "Zn", "Se", "Se", "Se", "Se", "Zn", "Zn", "Zn", "Se", "Se", "Se", "Se", "W", "W", "W", "W", "W", "W", "W", "W", "W", "W", "W", "W", "W", "W", "W", "W", "W", "W", "W", "W", "W", "W", "W", "W", "W", "W", "W", "W", "W", "W", "W", "W", "W", "W", "W", "W"], "cartesian_positions_angstrom": [[6.406, 6.863, -15.845], [1.089, 5.066, -15.858], [3.776, 3.28, -15.817], [1.085, 7.77, -15.77], [3.76, 5.978, -15.786], [3.728, 0.635, -15.807], [6.419, 4.203, -15.792], [1.08, 2.41, -15.785], [6.446, 1.51, -15.802], [-0.234, 5.952, -13.681], [2.388, 6.83, -13.596], [5.118, 5.085, -13.563], [-0.206, 3.286, -13.519], [-0.318, 0.584, -13.598], [5.01, 7.808, -13.592], [2.456, 4.221, -13.666], [5.146, 2.434, -13.655], [2.398, 1.544, -13.398], [1.224, 5.278, -11.753], [6.374, 6.768, -11.764], [3.412, 8.01, -11.627], [0.574, 1.754, -11.517], [3.867, 3.39, -11.675], [6.436, 3.485, -11.248], [1.818, 1.911, -9.165], [6.118, 6.246, -9.196], [6.134, 3.965, -8.772], [1.939, 7.743, -8.463], [2.053, 4.137, -8.589], [5.973, 0.377, -8.45], [3.954, -0.004, -7.087], [-0.034, 8.043, -7.042], [3.942, 3.969, -7.104], [8.129, 4.025, -7.122], [4.031, 5.98, -5.693], [4.01, 2.006, -5.666], [-0.019, 6.001, -5.672], [0.002, 2.052, -5.661], [6.011, 2.004, -4.25], [6.011, 6.011, -4.25], [2.004, 2.004, -4.25], [2.004, 6.011, -4.25], [6.011, 4.007, -2.834], [6.011, 8.014, -2.834], [2.004, 4.007, -2.834], [2.004, 8.014, -2.834], [0.0, 8.014, -1.417], [0.0, 4.007, -1.417], [4.007, 8.014, -1.417], [4.007, 4.007, -1.417], [0.0, 2.004, 0.0], [0.0, 6.011, 0.0], [4.007, 2.004, 0.0], [4.007, 6.011, 0.0], [2.004, 6.011, 1.417], [2.004, 2.004, 1.417], [6.011, 6.011, 1.417], [6.011, 2.004, 1.417], [2.004, 8.014, 2.834], [2.004, 4.007, 2.834], [6.011, 8.014, 2.834], [6.011, 4.007, 2.834], [4.007, 4.007, 4.25], [4.007, 8.014, 4.25], [0.0, 4.007, 4.25], [0.0, 0.0, 4.25], [3.991, 5.997, 5.666], [3.981, 2.025, 5.662], [0.013, 6.015, 5.668], [0.02, 2.002, 5.657], [6.01, 2.0, 7.059], [6.004, 6.008, 7.093], [2.002, 6.136, 7.106], [1.994, 1.917, 7.112], [5.74, 8.026, 8.454], [6.324, 3.989, 8.47], [2.189, 0.021, 8.612], [1.938, 4.047, 8.628], [7.948, 0.077, 9.099], [4.186, 3.843, 9.307], [1.36, 4.072, 11.017], [7.683, 1.796, 11.251], [4.116, 2.038, 11.236], [7.683, 6.61, 11.296], [4.489, 5.598, 11.402], [5.894, 1.902, 13.11], [3.254, 3.679, 13.178], [0.596, 0.163, 13.192], [5.868, 7.216, 13.159], [0.57, 5.465, 13.297], [5.934, 4.539, 13.302], [0.595, 2.869, 13.303], [3.155, 0.977, 13.29], [3.155, 6.398, 13.346], [7.236, 1.011, 15.41], [4.571, 5.473, 15.435], [4.564, 2.797, 15.426], [7.226, 6.377, 15.428], [4.566, 0.145, 15.431], [1.898, 1.912, 15.458], [7.235, 3.672, 15.468], [1.914, 4.584, 15.492], [1.865, 7.251, 15.506], [5.9, 1.907, 17.682], [3.236, 1.025, 17.685], [0.557, 0.13, 17.681], [5.906, 4.587, 17.691], [3.242, 3.694, 17.679], [0.553, 2.801, 17.694], [5.898, 7.254, 17.682], [3.24, 6.37, 17.7], [0.552, 5.468, 17.691], [4.572, 2.81, 19.918], [1.9, 1.909, 19.915], [7.239, 1.025, 19.916], [4.571, 5.478, 19.925], [1.896, 4.587, 19.923], [7.24, 3.694, 19.921], [4.578, 0.123, 19.93], [1.893, 7.261, 19.917], [7.242, 6.369, 19.932]]}}, {"contact_face": "(100)", "contact_strains_percent": [-0.0, -0.0], "area_angstrom2": 80.3, "formula": "Se47W61Zn39", "electron_barrier_eV": 1.81, "hole_barrier_eV": 0.48, "interface_energy_J_per_m2": 2.3, "rough_electron_barriers_at_the_semiconductors_upper_and_lower_faces_from_the_field_in_its_middle_eV": [2.09, 1.52], "k_mesh": [4, 4, 1], "largest_force_eV_per_angstrom": 0.106, "relaxation_settled": true, "thickest_mixed_layer_angstrom": 0.0, "contact_atoms": 61, "contact_atoms_over_3.6_angstrom_from_the_semiconductors": 36, "structure_from_the_learned_potential": {"lattice_angstrom": [[4.007, 8.015, 0.0], [-8.015, 4.007, 0.0], [-3.618, 1.173, 37.633]], "species": ["W", "W", "W", "W", "W", "W", "W", "W", "W", "W", "W", "W", "W", "W", "W", "W", "Zn", "W", "W", "W", "W", "W", "W", "W", "Se", "Se", "Se", "Se", "Se", "Se", "Zn", "Zn", "Zn", "Zn", "Se", "Se", "Se", "Se", "Se", "Zn", "Zn", "Zn", "Zn", "Zn", "Se", "Se", "Se", "Se", "Se", "Zn", "Zn", "Zn", "Zn", "Zn", "Se", "Se", "Se", "Se", "Se", "Zn", "Zn", "Zn", "Zn", "Zn", "Se", "Se", "Se", "Se", "Se", "Zn", "Zn", "Zn", "Zn", "Zn", "Se", "Se", "Se", "Se", "Se", "Zn", "Zn", "Zn", "Zn", "Zn", "Se", "Se", "Se", "Se", "Se", "Zn", "Zn", "Zn", "Zn", "Zn", "Se", "Se", "Se", "Se", "Se", "Zn", "Zn", "Zn", "Se", "Se", "Se", "Se", "Se", "Se", "Zn", "W", "W", "W", "W", "W", "W", "W", "W", "W", "W", "W", "W", "W", "W", "W", "W", "W", "W", "W", "W", "W", "W", "W", "W", "W", "W", "W", "W", "W", "W", "W", "W", "W", "W", "W", "W", "W", "W"], "cartesian_positions_angstrom": [[-2.011, 10.908, -16.568], [2.012, 8.915, -16.55], [-1.004, 7.896, -16.548], [-4.006, 6.897, -16.543], [-5.004, 9.899, -16.542], [0.999, 1.906, -16.521], [0.009, 4.898, -16.523], [-2.991, 3.895, -16.526], [3.983, 7.918, -14.996], [-5.007, 4.883, -14.972], [-0.012, 9.902, -14.979], [1.017, 6.926, -14.944], [-1.998, 5.897, -14.934], [-5.998, 7.93, -14.894], [-0.997, 2.93, -14.894], [-2.978, 8.896, -14.877], [-6.983, 5.751, -13.496], [-2.033, 10.905, -13.461], [-4.931, 9.998, -13.434], [1.939, 9.012, -13.431], [-4.019, 6.769, -13.436], [-0.869, 7.836, -13.408], [0.007, 4.971, -13.399], [-3.079, 3.857, -13.345], [-5.854, 8.056, -12.114], [-1.044, 3.0, -12.024], [-0.178, 9.876, -11.9], [-3.841, 5.368, -11.386], [-3.473, 10.662, -11.36], [-0.24, 6.384, -11.257], [2.479, 8.123, -11.014], [-2.104, 5.844, -9.726], [-2.071, 10.041, -9.423], [1.499, 5.986, -9.305], [-6.065, 7.844, -8.589], [2.04, 8.166, -8.576], [-5.936, 4.166, -8.521], [-1.987, 3.819, -8.516], [-2.071, 7.92, -8.416], [-7.889, 4.019, -7.118], [-3.954, 4.022, -7.121], [-0.029, 3.963, -7.123], [-4.173, 8.03, -7.057], [-0.027, 8.035, -7.044], [0.003, 10.028, -5.666], [-4.01, 6.018, -5.656], [-4.02, 10.04, -5.677], [-0.002, 1.986, -5.656], [0.015, 5.997, -5.688], [2.004, 6.011, -4.25], [-2.004, 2.004, -4.25], [-2.004, 6.011, -4.25], [-2.004, 10.018, -4.25], [-6.011, 6.011, -4.25], [2.004, 8.014, -2.834], [-2.004, 4.007, -2.834], [-2.004, 8.014, -2.834], [-6.011, 4.007, -2.834], [-6.011, 8.014, -2.834], [-4.007, 8.014, -1.417], [0.0, 0.0, -1.417], [0.0, 4.007, -1.417], [0.0, 8.014, -1.417], [-4.007, 4.007, -1.417], [-4.007, 10.018, 0.0], [0.0, 2.004, 0.0], [0.0, 6.011, 0.0], [0.0, 10.018, 0.0], [-4.007, 6.011, 0.0], [-2.004, 6.011, 1.417], [-2.004, 10.018, 1.417], [-6.011, 6.011, 1.417], [2.004, 6.011, 1.417], [-2.004, 2.004, 1.417], [-2.004, 8.014, 2.834], [-6.011, 4.007, 2.834], [-6.011, 8.014, 2.834], [2.004, 8.014, 2.834], [-2.004, 4.007, 2.834], [0.0, 4.007, 4.25], [0.0, 8.014, 4.25], [-4.007, 4.007, 4.25], [-4.007, 8.014, 4.25], [0.0, 0.0, 4.25], [-0.033, 6.018, 5.664], [-0.034, 10.019, 5.652], [-4.01, 5.997, 5.656], [-3.975, 10.026, 5.634], [0.013, 2.0, 5.656], [-2.021, 2.153, 7.021], [2.018, 5.922, 7.005], [-2.044, 5.991, 7.159], [-2.012, 10.014, 7.166], [-6.001, 5.977, 7.149], [-5.778, 8.025, 8.446], [1.994, 8.077, 8.407], [-2.218, 8.01, 8.568], [-5.9, 3.968, 8.587], [-2.102, 3.987, 8.572], [-0.109, 7.651, 9.41], [0.108, 3.958, 9.412], [-7.966, 4.013, 9.7], [0.811, 2.187, 11.187], [-0.142, 5.845, 11.163], [-4.891, 10.255, 11.264], [-3.635, 6.253, 11.949], [-1.624, 10.008, 11.997], [-2.461, 3.013, 11.986], [-2.502, 8.039, 13.15], [1.41, 6.115, 13.188], [-1.563, 5.192, 13.229], [-5.71, 6.983, 13.252], [-3.678, 11.014, 13.29], [0.404, 9.111, 13.313], [-0.536, 2.042, 13.287], [-3.634, 6.074, 14.708], [-2.621, 3.092, 14.714], [0.379, 4.072, 14.748], [-1.592, 10.09, 14.746], [-4.645, 9.072, 14.77], [2.407, 8.079, 14.78], [-6.593, 5.058, 14.794], [-0.575, 7.074, 14.802], [-4.61, 4.071, 16.308], [-1.625, 5.082, 16.342], [-2.623, 8.074, 16.324], [-5.618, 7.058, 16.365], [0.386, 9.091, 16.369], [-0.615, 2.07, 16.363], [1.401, 6.066, 16.381], [-3.602, 11.069, 16.374], [-3.614, 6.071, 17.931], [-2.613, 3.073, 17.922], [0.388, 4.067, 17.922], [-6.616, 5.068, 17.937], [-1.61, 10.078, 17.934], [-0.616, 7.074, 17.938], [2.397, 8.078, 17.926], [-4.614, 9.07, 17.929], [-5.616, 7.071, 19.53], [-4.612, 4.073, 19.51], [-1.614, 5.071, 19.529], [-0.611, 2.069, 19.514], [-3.613, 11.08, 19.521], [-2.612, 8.072, 19.518], [0.391, 9.082, 19.508], [1.389, 6.067, 19.54]]}, "structure_relaxed_in_r2scan": {"lattice_angstrom": [[4.007, 8.015, 0.0], [-8.015, 4.007, 0.0], [-3.623, 1.185, 37.616]], "species": ["W", "W", "W", "W", "W", "W", "W", "W", "W", "W", "W", "W", "W", "W", "W", "W", "Zn", "W", "W", "W", "W", "W", "W", "W", "Se", "Se", "Se", "Se", "Se", "Se", "Zn", "Zn", "Zn", "Zn", "Se", "Se", "Se", "Se", "Se", "Zn", "Zn", "Zn", "Zn", "Zn", "Se", "Se", "Se", "Se", "Se", "Zn", "Zn", "Zn", "Zn", "Zn", "Se", "Se", "Se", "Se", "Se", "Zn", "Zn", "Zn", "Zn", "Zn", "Se", "Se", "Se", "Se", "Se", "Zn", "Zn", "Zn", "Zn", "Zn", "Se", "Se", "Se", "Se", "Se", "Zn", "Zn", "Zn", "Zn", "Zn", "Se", "Se", "Se", "Se", "Se", "Zn", "Zn", "Zn", "Zn", "Zn", "Se", "Se", "Se", "Se", "Se", "Zn", "Zn", "Zn", "Se", "Se", "Se", "Se", "Se", "Se", "Zn", "W", "W", "W", "W", "W", "W", "W", "W", "W", "W", "W", "W", "W", "W", "W", "W", "W", "W", "W", "W", "W", "W", "W", "W", "W", "W", "W", "W", "W", "W", "W", "W", "W", "W", "W", "W", "W", "W"], "cartesian_positions_angstrom": [[-1.991, 10.918, -16.572], [2.032, 8.927, -16.566], [-0.984, 7.903, -16.557], [-3.989, 6.91, -16.555], [-4.982, 9.909, -16.541], [1.027, 1.927, -16.515], [0.035, 4.91, -16.544], [-2.976, 3.9, -16.532], [4.024, 7.924, -15.001], [-4.99, 4.898, -14.981], [-0.009, 9.916, -14.926], [1.032, 6.928, -14.968], [-1.98, 5.898, -14.95], [-5.964, 7.942, -14.921], [-0.951, 2.916, -14.936], [-2.969, 8.895, -14.906], [-6.966, 5.75, -13.419], [-2.049, 10.916, -13.486], [-4.948, 10.06, -13.436], [1.985, 8.984, -13.499], [-4.0, 6.721, -13.43], [-0.84, 7.776, -13.436], [-0.024, 4.936, -13.408], [-2.959, 3.897, -13.376], [-5.816, 8.083, -12.16], [-0.992, 2.936, -12.007], [-0.123, 9.857, -12.029], [-3.824, 5.358, -11.366], [-3.423, 10.781, -11.354], [-0.212, 6.381, -11.262], [2.396, 8.041, -11.086], [-2.084, 5.881, -9.734], [-2.191, 10.062, -9.344], [1.549, 5.966, -9.225], [-6.068, 7.802, -8.6], [2.042, 8.176, -8.614], [-5.942, 4.202, -8.512], [-1.989, 3.838, -8.537], [-2.082, 7.933, -8.397], [-7.899, 4.031, -7.104], [-3.953, 4.025, -7.119], [-0.042, 3.967, -7.122], [-4.197, 8.018, -7.033], [-0.023, 8.04, -7.032], [0.006, 10.035, -5.669], [-4.011, 6.01, -5.652], [-4.024, 10.042, -5.684], [-0.006, 1.997, -5.657], [0.016, 5.999, -5.695], [2.004, 6.011, -4.25], [-2.004, 2.004, -4.25], [-2.004, 6.011, -4.25], [-2.004, 10.018, -4.25], [-6.011, 6.011, -4.25], [2.004, 8.014, -2.834], [-2.004, 4.007, -2.834], [-2.004, 8.014, -2.834], [-6.011, 4.007, -2.834], [-6.011, 8.014, -2.834], [-4.007, 8.014, -1.417], [0.0, 0.0, -1.417], [0.0, 4.007, -1.417], [0.0, 8.014, -1.417], [-4.007, 4.007, -1.417], [-4.007, 10.018, 0.0], [0.0, 2.004, 0.0], [0.0, 6.011, 0.0], [0.0, 10.018, 0.0], [-4.007, 6.011, 0.0], [-2.004, 6.011, 1.417], [-2.004, 10.018, 1.417], [-6.011, 6.011, 1.417], [2.004, 6.011, 1.417], [-2.004, 2.004, 1.417], [-2.004, 8.014, 2.834], [-6.011, 4.007, 2.834], [-6.011, 8.014, 2.834], [2.004, 8.014, 2.834], [-2.004, 4.007, 2.834], [0.0, 4.007, 4.25], [0.0, 8.014, 4.25], [-4.007, 4.007, 4.25], [-4.007, 8.014, 4.25], [0.0, 0.0, 4.25], [-0.048, 6.014, 5.669], [-0.039, 10.021, 5.656], [-4.01, 5.992, 5.664], [-3.975, 10.024, 5.642], [0.018, 2.001, 5.662], [-2.019, 2.184, 6.994], [2.005, 5.892, 6.978], [-2.05, 6.005, 7.161], [-2.009, 10.004, 7.157], [-6.002, 5.964, 7.14], [-5.757, 8.016, 8.452], [1.962, 8.076, 8.36], [-2.251, 8.014, 8.584], [-5.876, 3.964, 8.598], [-2.094, 3.988, 8.593], [-0.122, 7.658, 9.37], [0.124, 3.933, 9.388], [-7.995, 3.931, 9.577], [0.878, 2.162, 11.212], [-0.141, 5.856, 11.146], [-4.896, 10.246, 11.245], [-3.619, 6.193, 11.94], [-1.61, 10.068, 12.0], [-2.441, 3.026, 11.982], [-2.521, 8.057, 13.124], [1.403, 6.165, 13.142], [-1.53, 5.224, 13.227], [-5.657, 7.012, 13.253], [-3.679, 11.002, 13.284], [0.423, 9.117, 13.304], [-0.513, 2.098, 13.286], [-3.619, 6.082, 14.722], [-2.598, 3.094, 14.734], [0.409, 4.094, 14.724], [-1.583, 10.11, 14.752], [-4.63, 9.093, 14.755], [2.418, 8.1, 14.753], [-6.565, 5.078, 14.776], [-0.569, 7.1, 14.787], [-4.581, 4.085, 16.294], [-1.594, 5.107, 16.34], [-2.602, 8.1, 16.288], [-5.599, 7.086, 16.36], [0.41, 9.111, 16.366], [-0.585, 2.09, 16.342], [1.423, 6.094, 16.354], [-3.594, 11.101, 16.362], [-3.598, 6.096, 17.909], [-2.593, 3.096, 17.924], [0.412, 4.089, 17.9], [-6.598, 5.086, 17.923], [-1.595, 10.101, 17.912], [-0.594, 7.099, 17.927], [2.414, 8.099, 17.908], [-4.6, 9.094, 17.911], [-5.605, 7.092, 19.509], [-4.595, 4.096, 19.486], [-1.591, 5.094, 19.508], [-0.593, 2.09, 19.491], [-3.601, 11.103, 19.52], [-2.594, 8.096, 19.479], [0.41, 9.108, 19.496], [1.406, 6.094, 19.513]]}}], "notes_on_the_results": {"notes": ["in cells 1 and 2 the two interfaces together are rich in the semiconductor's anions, as the search could choose among a face's endings and add atoms; a real contact with fewer to draw on could have another barrier", "the chemical potentials given are in the middle of the range that the two crystals allow; the search could add or remove atoms at those, as if from a reservoir, and the interface energy includes what that gained; had the two crystals been their only source, with pure elements left over, the same cells would give about 2.9 J/m², or less if those elements reacted in turn", "at hole barriers under 0.21 eV the Fermi level is inside r²SCAN's own valence band, whose holes may hold the barrier up", "the calculated gap is 0.2 to 0.4 eV narrower than the measured one"]}, "run_times": ["structure search with the learned potential PET-MAD, 4 runs (91 to 156 atoms): 442 to 657 s each on 16 vCPUs (AMD EPYC).", "r²SCAN relaxation in our DFT code, 2 runs (121 to 147 atoms): 196 to 1,113 s each on 16 vCPUs (AMD EPYC, Intel Xeon).", "r²SCAN single point in our DFT code (121 atoms): 874 s on 16 vCPUs (AMD EPYC).", "r²SCAN single point in our DFT code (147 atoms): 177 s on 60 vCPUs (AMD EPYC)."]}